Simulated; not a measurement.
{"formula": "BaNb10SiO19", "space_group": "P6_3", "property": "a calculation that gave no result", "of": {"calculation": "the electrons' response", "settings": {"functional": "hse06"}}, "method": {"name": "the electrons' response in HSE06, for the crystal as relaxed in r²SCAN", "program": "dft"}, "notes": ["The remaining notes are on the crystal's structure and ground state.", "r²SCAN can choose the wrong magnetic order, or give one to a crystal that really has none."], "caution": "The crystal's structure or ground state is in some doubt; see the notes after the results.", "structure": {"cell": {"a": 7.772, "c": 14.521}, "sites": [["Ba", "2b", "1/3", "2/3", -0.0004], ["Nb", "2b", "1/3", "2/3", 0.2595], ["Nb", "6c", 0.0464, 0.8195, 0.4182], ["Nb", "6c", 0.1145, 0.639, 0.7528], ["Nb", "6c", 0.1368, 0.4503, 0.5917], ["Si", "2a", 0, 0, 0.2012], ["O", "2a", 0, 0, 0.3148], ["O", "6c", 0.0503, 0.7923, 0.9927], ["O", "6c", 0.079, 0.8508, 0.6716], ["O", "6c", 0.0953, 0.6427, 0.5101], ["O", "6c", 0.1001, 0.592, 0.1721], ["O", "6c", 0.1338, 0.4355, 0.839], ["O", "6c", 0.1587, 0.4245, 0.3292]], "relaxed_in": "r²SCAN", "starting_structure": "a calculated one from the Materials Project"}, "ground_state": {"method": "r²SCAN", "program": "dft", "energy_above_hull_meV_per_atom": 0, "magnetic_order": "antiferromagnetic"}, "notes_on_the_results": {"notes": ["It was stopped before it finished.", "The remaining notes are on the crystal's structure and ground state.", "Where a spin is spread over several atoms, as here, the gap in r²SCAN was typically about half of HSE06's in our tests."]}, "run_times": {"this_calculation": ["HSE06 single point (124 atoms, 6 k-points, spin-polarised): 8.2 min on 16 vCPUs (AMD EPYC).", "HSE06 DFPT permittivity and Born charges with their ground state, unfinished (124 atoms, 6 k-points, spin-polarised): 20 h on 32 vCPUs (Intel Xeon).", "Together these used 642 vCPU-hours."]}}